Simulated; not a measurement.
{"series": "Ions by the loss of OH from Sn(OH)2X2, in the gas", "what_changes": "the ligand X", "about": "These values are gathered from the members' own records, and the series may have further members that aren't given here. A pair of members is compared in the methods that have both. The methods disagree on it if two put it in opposite orders, each by more than any stated margin, and it's otherwise too close to tell if one is within that margin. Signs are counted likewise. A percentage is null where the mean size is within the margin. Agreement between methods doesn't show that they're right.", "quantities": [{"quantity": "the threshold at 0 K of dissociative attachment, with the electron on what is lost, in eV", "methods_and_checks": ["A threshold is the least energy that an electron has to bring for the parts at rest, with no barrier or resonance calculated, and a negative one means that the step gives out energy. Single points in PySCF, in a triple-zeta basis with diffuse functions (quadruple zeta for CCSD(T)), on ωB97X-D3(BJ) structures, with a shared spin–orbit shift and, unless the value is vertical, zero-point energy. A member may never have been made. Each ion has the lowest form that any start reached. Other isomers weren't searched for, and may lie lower. Thresholds of attachment aren't checked against measurements."], "members": [{"member": "e⁻ + SnH2(OH)2 → SnH2(OH) + OH⁻ (X = H)", "ωB97M-V": 2.23, "PBE0-D3(BJ)": 2.22, "r²SCAN-D4": 2.17, "B2GP-PLYP-D3(BJ)": 2.21, "CCSD(T)": 2.25}, {"member": "e⁻ + SnMe2(OH)2 → SnMe2(OH) + OH⁻ (X = Me)", "ωB97M-V": 2.34, "PBE0-D3(BJ)": 2.32, "r²SCAN-D4": 2.27, "B2GP-PLYP-D3(BJ)": 2.3, "CCSD(T)": 2.37}, {"member": "e⁻ + SnF2(OH)2 → SnF2(OH) + OH⁻ (X = F)", "ωB97M-V": 1.95, "PBE0-D3(BJ)": 1.95, "r²SCAN-D4": 1.88, "B2GP-PLYP-D3(BJ)": 1.93, "CCSD(T)": 2.05}, {"member": "e⁻ + SnCl2(OH)2 → SnCl2(OH) + OH⁻ (X = Cl)", "ωB97M-V": 1.93, "PBE0-D3(BJ)": 1.91, "r²SCAN-D4": 1.86, "B2GP-PLYP-D3(BJ)": 1.88, "CCSD(T)": 2.0}], "agreement": {"margin": 0.05, "all methods": {"on_each_member's_sign": {"agree": 4, "disagree": 0}, "on_each_pair's_order": {"agree": 5, "disagree": 0, "too_close_to_tell": 1}}, "PBE0-D3(BJ) against ωB97M-V": {"on_each_member's_sign": {"agree": 4, "disagree": 0}, "on_each_pair's_order": {"agree": 5, "disagree": 0, "too_close_to_tell": 1}, "mean_difference": -0.0125, "mean_absolute_difference_as_percent_of_the_mean_size": 0.6, "mean_absolute_difference_in_changes_between_members_as_percent_of_their_mean_size": 4.6}, "r²SCAN-D4 against ωB97M-V": {"on_each_member's_sign": {"agree": 4, "disagree": 0}, "on_each_pair's_order": {"agree": 5, "disagree": 0, "too_close_to_tell": 1}, "mean_difference": -0.0675, "mean_absolute_difference_as_percent_of_the_mean_size": 3.2, "mean_absolute_difference_in_changes_between_members_as_percent_of_their_mean_size": 2.0}, "B2GP-PLYP-D3(BJ) against ωB97M-V": {"on_each_member's_sign": {"agree": 4, "disagree": 0}, "on_each_pair's_order": {"agree": 5, "disagree": 0, "too_close_to_tell": 1}, "mean_difference": -0.0325, "mean_absolute_difference_as_percent_of_the_mean_size": 1.5, "mean_absolute_difference_in_changes_between_members_as_percent_of_their_mean_size": 7.3}, "CCSD(T) against ωB97M-V": {"on_each_member's_sign": {"agree": 4, "disagree": 0}, "on_each_pair's_order": {"agree": 5, "disagree": 0, "too_close_to_tell": 1}, "mean_difference": 0.055, "mean_absolute_difference_as_percent_of_the_mean_size": 2.6, "mean_absolute_difference_in_changes_between_members_as_percent_of_their_mean_size": 18.5}}}, {"quantity": "the threshold at 0 K of dissociative ionisation, in eV", "methods_and_checks": ["A threshold is the least energy that an electron has to bring for the parts at rest, with no barrier or resonance calculated, and a negative one means that the step gives out energy. Single points in PySCF, in a triple-zeta basis with diffuse functions (quadruple zeta for CCSD(T)), on ωB97X-D3(BJ) structures, with a shared spin–orbit shift and, unless the value is vertical, zero-point energy. A member may never have been made. Each ion has the lowest form that any start reached. Other isomers weren't searched for, and may lie lower. The check that follows covers only the members that are marked as within it. On 16 measured thresholds of dissociative ionisation (of halomethanes, three hydrides and three carbonyls), ωB97M-V is off by a mean of 0.25 eV (2.1%), which passes the limit of 3% that was set beforehand, as do its trends."], "members": [{"member": "e⁻ + SnH2(OH)2 → SnH2(OH)⁺ + OH + 2 e⁻ (X = H)", "ωB97M-V": 11.38, "PBE0-D3(BJ)": 11.29, "r²SCAN-D4": 11.36, "B2GP-PLYP-D3(BJ)": 11.38, "CCSD(T)": 11.5}, {"member": "e⁻ + SnMe2(OH)2 → SnMe2(OH)⁺ + OH + 2 e⁻ (X = Me)", "ωB97M-V": 10.66, "PBE0-D3(BJ)": 10.51, "r²SCAN-D4": 10.58, "B2GP-PLYP-D3(BJ)": 10.62, "CCSD(T)": 10.79}, {"member": "e⁻ + SnF2(OH)2 → SnF2(OH)⁺ + OH + 2 e⁻ (X = F)", "ωB97M-V": 13.05, "PBE0-D3(BJ)": 12.93, "r²SCAN-D4": 12.96, "B2GP-PLYP-D3(BJ)": 13.06, "CCSD(T)": 13.16}, {"member": "e⁻ + SnCl2(OH)2 → SnCl2(OH)⁺ + OH + 2 e⁻ (X = Cl)", "ωB97M-V": 12.13, "PBE0-D3(BJ)": 12.0, "r²SCAN-D4": 12.06, "B2GP-PLYP-D3(BJ)": 12.1, "CCSD(T)": 12.23}], "agreement": {"margin": 0.05, "all methods": {"on_each_member's_sign": {"agree": 4, "disagree": 0}, "on_each_pair's_order": {"agree": 6, "disagree": 0}}, "PBE0-D3(BJ) against ωB97M-V": {"on_each_member's_sign": {"agree": 4, "disagree": 0}, "on_each_pair's_order": {"agree": 6, "disagree": 0}, "mean_difference": -0.123, "mean_absolute_difference_as_percent_of_the_mean_size": 1.0, "mean_absolute_difference_in_changes_between_members_as_percent_of_their_mean_size": 2.4}, "r²SCAN-D4 against ωB97M-V": {"on_each_member's_sign": {"agree": 4, "disagree": 0}, "on_each_pair's_order": {"agree": 6, "disagree": 0}, "mean_difference": -0.065, "mean_absolute_difference_as_percent_of_the_mean_size": 0.6, "mean_absolute_difference_in_changes_between_members_as_percent_of_their_mean_size": 2.8}, "B2GP-PLYP-D3(BJ) against ωB97M-V": {"on_each_member's_sign": {"agree": 4, "disagree": 0}, "on_each_pair's_order": {"agree": 6, "disagree": 0}, "mean_difference": -0.015, "mean_absolute_difference_as_percent_of_the_mean_size": 0.2, "mean_absolute_difference_in_changes_between_members_as_percent_of_their_mean_size": 2.3}, "CCSD(T) against ωB97M-V": {"on_each_member's_sign": {"agree": 4, "disagree": 0}, "on_each_pair's_order": {"agree": 6, "disagree": 0}, "mean_difference": 0.115, "mean_absolute_difference_as_percent_of_the_mean_size": 1.0, "mean_absolute_difference_in_changes_between_members_as_percent_of_their_mean_size": 1.3}}}, {"quantity": "the threshold at 0 K of dissociative attachment, with the electron on what remains, in eV", "methods_and_checks": ["A threshold is the least energy that an electron has to bring for the parts at rest, with no barrier or resonance calculated, and a negative one means that the step gives out energy. Single points in PySCF, in a triple-zeta basis with diffuse functions (quadruple zeta for CCSD(T)), on ωB97X-D3(BJ) structures, with a shared spin–orbit shift and, unless the value is vertical, zero-point energy. A member may never have been made. Each ion has the lowest form that any start reached. Other isomers weren't searched for, and may lie lower. Thresholds of attachment aren't checked against measurements."], "members": [{"member": "e⁻ + SnH2(OH)2 → SnH2(OH)⁻ + OH (X = H)", "ωB97M-V": 1.87, "PBE0-D3(BJ)": 1.8, "r²SCAN-D4": 1.8, "B2GP-PLYP-D3(BJ)": 1.9, "CCSD(T)": 1.93}, {"member": "e⁻ + SnMe2(OH)2 → SnMe2(OH)⁻ + OH (X = Me)", "ωB97M-V": 2.18, "PBE0-D3(BJ)": 2.14, "r²SCAN-D4": 2.11, "B2GP-PLYP-D3(BJ)": 2.17, "CCSD(T)": 2.22}, {"member": "e⁻ + SnF2(OH)2 → SnF2(OH)⁻ + OH (X = F)", "ωB97M-V": -0.09, "PBE0-D3(BJ)": -0.09, "r²SCAN-D4": -0.07, "B2GP-PLYP-D3(BJ)": -0.11, "CCSD(T)": 0.04}, {"member": "e⁻ + SnCl2(OH)2 → SnCl2(OH)⁻ + OH (X = Cl)", "ωB97M-V": -0.18, "PBE0-D3(BJ)": -0.21, "r²SCAN-D4": -0.2, "B2GP-PLYP-D3(BJ)": -0.23, "CCSD(T)": -0.09}], "agreement": {"margin": 0.05, "all methods": {"on_each_member's_sign": {"agree": 3, "disagree": 0, "too_close_to_tell": 1}, "on_each_pair's_order": {"agree": 6, "disagree": 0}}, "PBE0-D3(BJ) against ωB97M-V": {"on_each_member's_sign": {"agree": 4, "disagree": 0}, "on_each_pair's_order": {"agree": 6, "disagree": 0}, "mean_difference": -0.035, "mean_absolute_difference_as_percent_of_the_mean_size": 3.2, "mean_absolute_difference_in_changes_between_members_as_percent_of_their_mean_size": 2.4}, "r²SCAN-D4 against ωB97M-V": {"on_each_member's_sign": {"agree": 4, "disagree": 0}, "on_each_pair's_order": {"agree": 6, "disagree": 0}, "mean_difference": -0.035, "mean_absolute_difference_as_percent_of_the_mean_size": 4.2, "mean_absolute_difference_in_changes_between_members_as_percent_of_their_mean_size": 3.5}, "B2GP-PLYP-D3(BJ) against ωB97M-V": {"on_each_member's_sign": {"agree": 4, "disagree": 0}, "on_each_pair's_order": {"agree": 6, "disagree": 0}, "mean_difference": -0.0125, "mean_absolute_difference_as_percent_of_the_mean_size": 2.5, "mean_absolute_difference_in_changes_between_members_as_percent_of_their_mean_size": 2.8}, "CCSD(T) against ωB97M-V": {"on_each_member's_sign": {"agree": 3, "disagree": 0, "too_close_to_tell": 1}, "on_each_pair's_order": {"agree": 6, "disagree": 0}, "mean_difference": 0.08, "mean_absolute_difference_as_percent_of_the_mean_size": 7.4, "mean_absolute_difference_in_changes_between_members_as_percent_of_their_mean_size": 3.3}}}]}